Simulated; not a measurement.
{"formula": "Fe(C5H4O2N2)(C2O4)", "space_group": "Pna2_1", "property": "a calculation that gave no result", "of": {"calculation": "magnetocrystalline anisotropy", "settings": {"functional": "r2SCAN", "self-consistent": false}}, "method": {"name": "magnetocrystalline anisotropy, for the crystal as relaxed in r²SCAN+rVV10", "program": "dft"}, "notes": ["The remaining notes are on the crystal's structure and ground state.", "Without a U, the gap in r²SCAN+rVV10 of a compound with moments on an open d shell can be several times too narrow.", "r²SCAN+rVV10 can choose the wrong magnetic order, or give one to a crystal that really has none."], "structure": {"cell": {"a": 8.958, "b": 8.493, "c": 11.486}, "sites": [["Fe", "4a", 0.109, 0.0718, 0.0016], ["C", "4a", 0.014, 0.6487, 0.2017], ["C", "4a", 0.0067, 0.8017, 0.1622], ["C", "4a", 0.106, 0.5435, 0.142], ["C", "4a", 0.1307, 0.7392, 0.5656], ["C", "4a", 0.1792, 0.8086, 0.4473], ["C", "4a", 0.1679, 0.7364, 0.015], ["C", "4a", 0.2514, 0.2945, 0.4119], ["O", "4a", -0.0199, 0.1963, 0.1136], ["O", "4a", 0.0923, 0.9092, 0.4029], ["O", "4a", 0.1638, 0.2032, 0.3519], ["O", "4a", 0.204, 0.6259, 0.6044], ["O", "4a", 0.2007, 0.2602, 0.9055], ["O", "4a", 0.267, 0.4347, 0.3839], ["N", "4a", 0.0845, 0.8485, 0.0678], ["N", "4a", 0.1822, 0.5875, 0.0479], ["H", "4a", 0.0605, 0.1095, 0.7051], ["H", "4a", 0.0501, 0.3871, 0.7769], ["H", "4a", 0.117, 0.4222, 0.1701], ["H", "4a", 0.1596, 0.0921, 0.3795]], "relaxed_in": "r²SCAN+rVV10", "starting_structure": "a measured one from the Crystallography Open Database"}, "ground_state": {"method": "r²SCAN+rVV10", "program": "dft", "energy_above_hull_meV_per_atom": 198, "magnetic_order": "antiferromagnetic"}, "notes_on_the_results": {"notes": ["The anisotropy is not settled, since the spins' response to spin–orbit coupling comes out unstable. An unstable response may be the method's fault, or the calculated collinear order may be no minimum.", "The remaining notes are on the crystal's structure and ground state.", "Its volume ends 7% smaller and its cell's b ends 7% shorter than in the measured structure from which it began. The calculation leaves out thermal and zero-point expansion."]}, "run_times": {"this_calculation": ["r²SCAN single point with force-theorem magnetic anisotropy, stopped by an error, 2 runs (80 atoms, 24 k-points, spin-polarised): 23 to 53 min each on 16 vCPUs (Intel Xeon).", "r²SCAN single point with force-theorem magnetic anisotropy, stopped by an error (80 atoms, 24 k-points, spin-polarised): 17 min on 32 vCPUs (Intel Xeon).", "Together these used 29 vCPU-hours."]}}